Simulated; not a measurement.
{"material": "amorphous Ge₃₆Sb₃₄Te₃₀", "family": "selector and phase-change alloys", "design": {"base": "Sb", "second": "Ge", "second_percent": 36, "third": "Te", "third_percent": 30, "fourth": null, "fourth_percent": 0}, "nominal_atomic_percent": {"Ge": 36.0, "Sb": 34.0, "Te": 30.0}, "method": "One cell of this glass, which learned potentials quenched from the melt and DFT then relaxed. One cell's values scatter about the glass's. The melts were cooled under a load, which was chosen to bring six trial glasses near their measured densities. So fast a quench leaves more disorder than a real glass has, and the composition may really crystallise or unmix. The cells were relaxed in r²SCAN+rVV10 at one k-point, without spin, first by VASP and then more tightly by our DFT code, which moved this cell's atoms by up to 0.05 Å. The density, the neighbours, the spectrum and HSE06's levels are our DFT code's, of the cells as it left them. The moduli, the formation energy and any dielectric constant are VASP's, of the cells as VASP had left them. A cell counts as relaxed if no force is over 0.15 eV/Å. A learned potential proposes how the ions follow a strain or a field, and directions in which it slides are pinned. That can leave one cell's modulus a fifth too high. The moduli are Voigt's averages, an upper bound. Neighbours are counted within 0.4 Å of the sum of their covalent radii but not across four-membered rings, and their means are over the atoms. The mean bond length averages each kind of bond's median. The formation energy is from the elements' crystals and molecules, whose runs had their own cutoff and k-meshes, with no correction. The electrons' responses are plain r²SCAN's. The spectrum is our DFT code's, of independent electrons on a 2×2×2 mesh, with the empty bands raised by HSE06's shift. Tauc's line is fitted where α is 100,000 to 400,000 per cm. The index is at 1550 nm, from that spectrum alone. The index leaves out the defects' absorption, below the Tauc gap or under 0.25 eV in r²SCAN. A nearly gapless cell's index can be a fifth from the others'. In plain r²SCAN this cell's gap is 0.28 eV at Γ, but 0.02 eV on the spectrum's mesh, so a gap at Γ overstates its band gap.", "check_against_measurements": {"summary": "Against measurements on chalcogenide films and glasses, this method's mean error, and its root-mean-square error in a change, were: density 3% low and 4% (32 cases, and 1 with no value); Young's modulus 14% low and 20% (32 cases); index 7% high and 11% (18 cases); dielectric constant κ 4% high and 24% (8 cases, and 2 with no value); Tauc gap 22% low and 29% (27 cases). Over amorphous materials of all sorts, they were 1% high and 2% for 50 bond lengths, and 1% high and 13% for 53 coordination numbers. Between like materials the Tauc gap did no better than predicting no change. There were too few cases to judge dielectric constant κ. No formation energy or thermal conductivity was compared. The check didn't have our DFT code's relaxation, spectra and levels, so the errors with those are untested.", "properties": {"density": {"bar": "met", "least_change_taken_as_resolved": "10%"}, "Young's modulus": {"bar": "missed, with an error in a change of 20%, against a bar of 13% and 44% for predicting no change", "least_change_taken_as_resolved": "22%"}, "refractive index": {"bar": "missed, with an error in a change of 11%, against a bar of 3.5% and 22% for predicting no change", "least_change_taken_as_resolved": "13%"}, "mean bond length": {"bar": "missed, with an error in a change of 2.7% among films, against a bar of 2% and 22% for predicting no change", "least_change_taken_as_resolved": "4%"}, "mean coordination number": {"bar": "missed, with an error in a change of 13% (15% among films), against a bar of 10% and 69% for predicting no change", "least_change_taken_as_resolved": "17%"}}, "failed": {"Tauc gap, between like materials": "an error in a change of 29%, against a bar of 9% and 24% for predicting no change"}}, "atoms_in_the_cell": {"Ge": 36, "Sb": 34, "Te": 30}, "density_g_per_cm3": 5.827, "youngs_modulus_gpa": null, "mean_coordination": 3.24, "mean_bond_length_angstrom": 2.727, "formation_energy_ev_per_atom": 0.1, "refractive_index": 5.416, "bulk_modulus_gpa": null, "shear_modulus_gpa": null, "hse06_gap_between_levels_at_gamma_ev": 0.421, "failures": ["It gave no response to a field. As VASP had left it, its gap in r²SCAN is under 0.25 eV, which is too narrow for a finite field."], "structure_from_the_learned_potential": {"cubic_cell_side_angstrom": 14.414, "positions_angstrom": {"Ge": [[4.759, 8.016, 8.6], [0.948, 11.028, 0.558], [4.272, 6.334, 5.073], [11.835, 12.101, 10.235], [11.96, 4.368, 7.336], [6.347, 2.435, 0.06], [9.321, 4.586, 13.984], [4.037, 6.126, 1.339], [5.75, 11.374, 9.851], [13.418, 12.466, 14.257], [6.209, 13.875, 3.107], [5.989, 9.748, 11.86], [0.796, 9.367, 10.987], [4.095, 4.33, 11.711], [9.658, 12.542, 4.37], [6.733, 14.369, 11.691], [10.864, 6.568, 7.622], [4.098, 9.654, 13.52], [9.444, 11.795, 13.164], [14.088, 9.435, 4.64], [7.082, 1.034, 4.809], [0.112, 2.849, 12.5], [6.531, 3.274, 3.888], [11.918, 9.431, 5.9], [2.701, 12.053, 2.184], [1.072, 13.638, 10.415], [2.863, 7.552, 14.038], [9.457, 0.461, 4.972], [11.682, 10.824, 13.729], [2.528, 0.127, 5.021], [4.201, 12.924, 4.125], [5.338, 0.355, 0.955], [3.721, 6.088, 7.471], [4.961, 4.46, 14.103], [0.389, 11.734, 3.789], [1.673, 2.956, 9.052]], "Sb": [[7.277, 4.249, 7.71], [6.859, 5.847, 4.566], [0.377, 8.342, 0.379], [8.526, 6.524, 9.088], [10.185, 1.083, 12.392], [5.618, 7.22, 10.943], [7.087, 12.132, 7.573], [13.998, 3.209, 1.828], [7.809, 1.592, 8.783], [1.474, 9.161, 6.585], [9.345, 13.957, 0.334], [0.728, 0.681, 3.017], [9.457, 10.752, 6.312], [2.76, 6.653, 11.511], [3.293, 8.75, 4.417], [10.327, 0.993, 7.408], [4.672, 4.052, 8.967], [7.352, 9.723, 4.242], [12.384, 5.999, 13.123], [10.994, 2.115, 3.514], [12.096, 2.96, 9.677], [12.117, 14.232, 1.4], [14.191, 4.058, 5.802], [12.809, 5.357, 3.514], [5.812, 0.371, 7.081], [12.62, 8.422, 8.358], [12.641, 8.863, 12.202], [0.523, 7.401, 3.136], [7.599, 2.461, 12.092], [7.946, 11.921, 2.454], [12.063, 12.173, 3.319], [5.156, 10.88, 5.671], [2.672, 4.98, 3.389], [6.398, 7.301, 2.035]], "Te": [[3.518, 10.306, 8.973], [3.202, 2.014, 6.798], [10.583, 6.612, 0.86], [10.29, 5.269, 11.323], [11.424, 12.722, 7.643], [13.604, 14.132, 12.27], [4.639, 13.719, 10.261], [10.65, 7.253, 5.083], [2.662, 2.094, 11.502], [14.319, 11.344, 9.362], [10.677, 9.523, 10.103], [6.993, 8.323, 7.307], [11.302, 9.899, 1.769], [2.156, 11.223, 12.601], [1.08, 12.638, 6.157], [9.933, 3.715, 5.771], [4.192, 2.609, 2.995], [11.765, 2.974, 14.064], [14.179, 1.03, 8.701], [6.953, 6.179, 13.8], [2.72, 14.328, 0.708], [13.151, 1.276, 5.172], [14.147, 4.793, 10.579], [8.195, 3.017, 1.832], [4.746, 10.507, 1.468], [6.153, 12.896, 13.753], [8.824, 12.91, 10.79], [1.263, 4.418, 14.405], [8.102, 9.556, 13.422], [1.126, 6.443, 7.483]]}}, "structure_relaxed_by_dft": {"cubic_cell_side_angstrom": 14.448, "positions_angstrom": {"Ge": [[4.796, 8.02, 8.648], [0.83, 10.982, 0.702], [4.383, 6.358, 5.109], [11.882, 12.149, 10.329], [11.946, 4.447, 7.355], [6.345, 2.385, 0.081], [9.537, 4.542, 13.832], [4.051, 6.138, 1.26], [5.744, 11.321, 9.9], [13.448, 12.598, 14.318], [6.264, 13.882, 3.134], [5.912, 9.72, 11.909], [0.768, 9.42, 10.957], [4.103, 4.264, 11.732], [9.603, 12.609, 4.435], [6.697, 14.259, 11.818], [10.849, 6.663, 7.538], [3.95, 9.647, 13.533], [9.398, 11.814, 13.204], [14.221, 9.501, 4.58], [7.109, 1.085, 4.784], [0.121, 2.77, 12.56], [6.6, 3.344, 3.836], [11.998, 9.603, 5.751], [2.734, 11.98, 2.35], [0.952, 13.737, 10.393], [2.765, 7.52, 14.049], [9.472, 0.502, 5.028], [11.679, 10.979, 13.775], [2.608, 0.139, 5.035], [4.301, 12.931, 4.193], [5.309, 0.32, 1.029], [3.741, 6.122, 7.491], [5.013, 4.435, 14.112], [0.448, 11.8, 3.75], [1.692, 2.912, 9.209]], "Sb": [[7.285, 4.128, 7.553], [6.95, 5.962, 4.479], [0.261, 8.247, 0.387], [8.493, 6.4, 8.981], [10.164, 1.086, 12.377], [5.573, 7.198, 11.008], [7.164, 12.141, 7.713], [14.175, 3.155, 1.989], [7.708, 1.47, 8.737], [1.488, 9.258, 6.611], [9.32, 14.049, 0.311], [0.784, 0.663, 3.055], [9.451, 10.752, 6.331], [2.737, 6.562, 11.531], [3.417, 8.803, 4.564], [10.292, 1.095, 7.507], [4.68, 4.029, 8.923], [7.486, 9.719, 4.22], [12.566, 6.212, 13.201], [11.035, 2.108, 3.528], [11.984, 3.138, 9.771], [12.01, 14.287, 1.44], [14.247, 4.118, 5.925], [12.984, 5.363, 3.568], [5.762, 0.273, 6.96], [12.623, 8.56, 8.228], [12.677, 9.019, 12.234], [0.586, 7.415, 3.146], [7.503, 2.378, 12.128], [7.983, 11.952, 2.44], [12.048, 12.226, 3.409], [5.311, 10.881, 5.674], [2.729, 5.088, 3.394], [6.445, 7.362, 1.892]], "Te": [[3.52, 10.275, 8.932], [3.181, 2.017, 6.834], [10.687, 6.542, 0.83], [10.451, 5.505, 11.263], [11.392, 12.917, 7.747], [13.509, 14.193, 12.245], [4.646, 13.674, 10.31], [10.752, 7.376, 4.974], [2.704, 2.007, 11.619], [14.301, 11.376, 9.299], [10.745, 9.509, 10.124], [7.072, 8.403, 7.442], [11.433, 9.964, 1.8], [1.995, 11.232, 12.691], [1.095, 12.721, 6.16], [9.961, 3.857, 5.66], [4.208, 2.703, 3.054], [11.777, 2.811, 14.001], [14.145, 1.084, 8.78], [7.036, 6.113, 13.832], [2.68, 14.277, 0.811], [13.202, 1.425, 5.228], [14.25, 4.718, 10.572], [8.248, 3.079, 1.737], [4.706, 10.347, 1.468], [6.044, 12.808, 13.864], [8.743, 12.83, 10.808], [1.298, 4.308, 0.032], [8.118, 9.508, 13.323], [1.149, 6.562, 7.585]]}}, "structure_as_vasp_had_left_it": {"cubic_cell_side_angstrom": 14.459, "positions_angstrom": {"Ge": [[4.795, 8.02, 8.653], [0.835, 10.986, 0.702], [4.377, 6.372, 5.103], [11.892, 12.149, 10.342], [11.967, 4.443, 7.364], [6.347, 2.392, 0.084], [9.532, 4.558, 13.871], [4.059, 6.158, 1.26], [5.752, 11.33, 9.901], [13.464, 12.619, 14.331], [6.271, 13.883, 3.128], [5.923, 9.718, 11.904], [0.764, 9.415, 10.972], [4.113, 4.265, 11.739], [9.609, 12.618, 4.438], [6.694, 14.281, 11.823], [10.863, 6.658, 7.568], [3.959, 9.655, 13.534], [9.408, 11.837, 13.213], [14.223, 9.518, 4.581], [7.108, 1.079, 4.785], [0.124, 2.76, 12.582], [6.599, 3.347, 3.849], [12.007, 9.604, 5.769], [2.736, 11.982, 2.344], [0.951, 13.75, 10.415], [2.766, 7.529, 14.056], [9.477, 0.505, 5.029], [11.693, 10.993, 13.79], [2.613, 0.139, 5.03], [4.308, 12.931, 4.199], [5.312, 0.318, 1.025], [3.732, 6.129, 7.484], [5.017, 4.446, 14.126], [0.441, 11.824, 3.757], [1.705, 2.914, 9.223]], "Sb": [[7.288, 4.138, 7.544], [6.954, 5.972, 4.494], [0.258, 8.251, 0.385], [8.495, 6.399, 9.006], [10.169, 1.11, 12.397], [5.573, 7.182, 11.015], [7.185, 12.161, 7.729], [14.195, 3.17, 1.988], [7.702, 1.477, 8.743], [1.485, 9.276, 6.614], [9.317, 14.073, 0.319], [0.774, 0.65, 3.049], [9.466, 10.762, 6.344], [2.724, 6.561, 11.535], [3.406, 8.819, 4.547], [10.297, 1.102, 7.514], [4.675, 4.033, 8.916], [7.501, 9.713, 4.226], [12.566, 6.187, 13.212], [11.041, 2.114, 3.523], [12.012, 3.098, 9.764], [12.019, 14.318, 1.443], [14.268, 4.122, 5.92], [12.967, 5.369, 3.569], [5.753, 0.264, 6.963], [12.642, 8.564, 8.251], [12.682, 9.014, 12.252], [0.578, 7.421, 3.153], [7.497, 2.395, 12.131], [7.995, 11.947, 2.431], [12.061, 12.245, 3.41], [5.318, 10.872, 5.683], [2.723, 5.096, 3.385], [6.46, 7.378, 1.898]], "Te": [[3.528, 10.285, 8.935], [3.191, 2.025, 6.837], [10.694, 6.565, 0.844], [10.458, 5.486, 11.284], [11.404, 12.93, 7.756], [13.486, 14.203, 12.238], [4.644, 13.682, 10.31], [10.765, 7.371, 4.996], [2.713, 1.996, 11.632], [14.316, 11.378, 9.308], [10.743, 9.509, 10.139], [7.085, 8.412, 7.463], [11.448, 9.972, 1.808], [1.998, 11.244, 12.697], [1.102, 12.728, 6.171], [9.967, 3.861, 5.673], [4.209, 2.704, 3.051], [11.813, 2.838, 14.037], [14.172, 1.075, 8.768], [7.049, 6.123, 13.838], [2.677, 14.287, 0.805], [13.213, 1.425, 5.226], [14.259, 4.71, 10.588], [8.255, 3.084, 1.746], [4.727, 10.352, 1.46], [6.048, 12.816, 13.867], [8.77, 12.882, 10.813], [1.318, 4.314, 0.027], [8.14, 9.517, 13.312], [1.136, 6.569, 7.582]]}}, "notes_on_the_results": {"why_null": "Values of youngs_modulus_gpa, bulk_modulus_gpa and shear_modulus_gpa that aren't known to be sound are left out."}, "run_times": ["melt and quench on a learned NEP in LAMMPS, and an anneal on PET-MAD-S 1.6, 6 runs (100 atoms): 708 to 1,134 s each on 4 vCPUs (AMD EPYC, Intel Xeon).", "r²SCAN+rVV10 relaxation in our DFT code, 6 runs (100 atoms): 57 to 83 s each on 8 vCPUs (AMD EPYC).", "r²SCAN optical spectrum and HSE06 levels in our DFT code, 6 runs (100 atoms): 104 to 246 s each on 16 vCPUs (AMD EPYC)."]}